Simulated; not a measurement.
{"formula": "FePd4Pt3", "space_group": "Pmmn", "property": "plasma frequency and Fermi velocity", "method": {"name": "r²SCAN", "program": "The DFT code and BoltzTraP2 26.3.1", "known_error": "In our tests on 28 metals, its plasma frequencies missed the measured ones by 13% in the median and were mostly too high, most of all in the magnets Fe and FeSn, at 1.7 and 2.6 times the measured."}, "notes": ["BoltzTraP2 interpolated the bands from 7356 irreducible k-points. The sums over the Fermi surface are at 300 K, without spin–orbit coupling. The plasma frequency is Drude's, unscreened. All electrons are taken to have one mean free path λ, which isn't calculated. Correlations that make electrons heavier are left out.", "These are the figures of the magnetic order that is given, and can change much with that order.", "The remaining notes are on the crystal's structure and ground state.", "r²SCAN puts the magnetic metals Cr, Fe and Co too low in energy beside many of their compounds, so one that has been made can seem unstable, most of all where that element is among its competing phases.", "r²SCAN can give a metal moments that are too large, or that the real one lacks, and can choose the wrong order."], "structure": {"origin_choice": 2, "cell": {"a": 3.894, "b": 7.816, "c": 7.794}, "sites": [["Fe", "2a", 0.25, 0.25, 0.1213], ["Pd", "2a", 0.25, 0.25, 0.6261], ["Pd", "2b", 0.25, 0.75, 0.6286], ["Pd", "4e", 0.25, 0.0023, 0.37], ["Pt", "2b", 0.25, 0.75, 0.119], ["Pt", "4e", 0.25, 0.5036, 0.8781]], "relaxed_in": "r²SCAN", "starting_structure": "a calculated one from the Alexandria database"}, "values": {"plasma_frequency_eV": 3.92, "rms_fermi_velocity_1e5_m_per_s": 3.38, "resistivity_times_mean_free_path_1e-16_ohm_m2": 13.5, "lowest_plasma_frequency_eV": 3.83, "highest_plasma_frequency_eV": 4.09, "resistivity_times_mean_free_path_along_best_axis_1e-16_ohm_m2": 12.0, "resistivity_times_mean_free_path_along_worst_axis_1e-16_ohm_m2": 14.6, "spin_polarisation_of_current_percent": 43}, "ground_state": {"method": "r²SCAN", "program": "dft", "energy_above_hull_meV_per_atom": 24, "magnetic_order": "ferromagnetic"}, "notes_on_the_results": {"notes": ["The plasma frequency is 4.09 eV along a, 3.83 along b and 3.83 along c, with a root mean square of 3.92.", "The resistivity times λ is 12.0 × 10⁻¹⁶ Ω m² along a, 14.3 along c and 14.6 along b, with a harmonic mean of 13.5.", "The mean plasma frequency is 3.31 eV for the majority spin and 2.10 eV for the minority spin, which add in squares. In these sums the two spins have 0.27 and 0.50 states per eV and atom, with root-mean-square velocities of 4.82 and 2.25 × 10⁵ m/s. With one relaxation time, the current's spin polarisation is 43%, in favour of the majority spin."]}, "run_times": {"this_property": ["r²SCAN single point with band energies, 57 runs (16 atoms, 400 k-points, spin-polarised): from 37 s (bands at 63 k-points) to 3.4 min (bands at 262 k-points) on 16 vCPUs, summing to 97 min.", "BoltzTraP2, band interpolation and Boltzmann transport, 5 runs (16 atoms): from 17 s (29 bands, 160 irreducible k-points) to 66 s (29 bands, 2,673 irreducible k-points) on 4 vCPUs (AMD EPYC), summing to 2.4 min.", "BoltzTraP2, band interpolation and Boltzmann transport (16 atoms, 30 bands, 7,356 irreducible k-points): 4.2 min on 32 vCPUs (AMD EPYC).", "Together these used 28 vCPU-hours."]}}